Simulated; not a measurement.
{"formula": "Pb4O(BO3)(PO4)", "space_group": "P2_1/c", "property": "point defect", "of": {"defect": "N on O's site", "site": ["O", "4e", 0.2098, 0.7202, 0.1639]}, "method": {"name": "HSE06 supercell at one k-point, with the atoms held where r²SCAN left them after a search in PBEsol, and corrected for its size", "program": "VASP 6.6.1, with our DFT code for the band gap and the permittivities, and pydefect 0.10.1 for the correction"}, "notes": ["Each charge's spin was chosen at a k-point that splits degenerate levels, and in PBEsol unless another came close there, so a higher one may be the true one. Only the nearest neighbours are listed, so longer bonds may be left out.", "The remaining notes are on the crystal's structure and ground state.", "The gap in r²SCAN is typically 20 to 30% too narrow, by our tests.", "With spin–orbit coupling a gap in r²SCAN is usually too narrow, so it needn't be nearer the real one than the gap without."], "caution": "Some of these results are doubtful; see the notes after them.", "values": {"host_band_gap_eV": 3.91, "stable_charges": null, "transition_levels": [{"charges": "+3/+1", "above_valence_band_eV": 0.97, "below_conduction_band_eV": 2.94}, {"charges": "+1/0", "above_valence_band_eV": 1.1, "below_conduction_band_eV": 2.82}, {"charges": "0/-1", "above_valence_band_eV": 1.19, "below_conduction_band_eV": 2.72}, {"charges": "-1/-3", "above_valence_band_eV": null, "below_conduction_band_eV": null}]}, "structure": {"cell": {"a": 10.202, "b": 7.029, "c": 13.004, "beta": 112.93}, "sites": [["Pb", "4e", 0.0465, 0.1966, 0.4247], ["Pb", "4e", 0.2594, 0.0086, 0.7938], ["Pb", "4e", 0.2724, 0.5085, 0.7688], ["Pb", "4e", 0.3662, 0.7278, 0.0674], ["B", "4e", 0.0398, 0.7396, 0.3585], ["P", "4e", 0.3974, 0.2503, 0.1031], ["O", "4e", 0.0251, 0.126, 0.5983], ["O", "4e", 0.0347, 0.0973, 0.2123], ["O", "4e", 0.1851, 0.7484, 0.8859], ["O", "4e", 0.2098, 0.7202, 0.1639], ["O", "4e", 0.2941, 0.0821, 0.0917], ["O", "4e", 0.3242, 0.1093, 0.5055], ["O", "4e", 0.4323, 0.1417, 0.7141], ["O", "4e", 0.4627, 0.6767, 0.4022]], "relaxed_in": "r²SCAN", "starting_structure": "a measured one from the Crystallography Open Database"}, "ground_state": {"method": "r²SCAN", "program": "our DFT code", "energy_above_hull_meV_per_atom": 0, "magnetic_order": "none"}, "notes_on_the_results": {"notes": ["Charges from +3 to −3 were calculated, in a supercell of 112 atoms whose images lie 12.4 Å apart. There, at one mean-value k-point, away from Γ, VASP relaxed 27 defect structures with PBEsol, and then, with r²SCAN, the best at each charge that the defect held. A relaxation stops, often at its first step in the second functional, once it is predicted to gain under 4 meV more in the first or 8 meV in the second, and that gain is counted. One that runs out of steps may have up to 50 meV left. The size correction (after Kumagai and Oba) uses a static permittivity of 20 to 33 by axis. Of three sites it is on the one that is lowest at a charge of −1, by 0.00 and 0.03 eV in PBEsol. Its other charges were started only there, and on another site its levels may differ. Of the eight sites that O has, only three were calculated.", "VASP then ran HSE06 on eight of the defect's structures and on the perfect cell, with the atoms held. Those are the states that were stable in r²SCAN or might become so, and the hybrid hasn't tested any other charge. The valence-band top is the perfect cell's highest level, moved by r²SCAN's step from its k-point to the true top, and the gap of 3.9 eV is HSE06's by our DFT code. These values leave out spin–orbit coupling, which narrows the ground state's gap by 0.23 eV.", "The study in r²SCAN has these doubts. At a charge of −3, but for the move of the conduction-band bottom to HSE06's, electrons are bound hardly more deeply than in the perfect crystal, if at all, and may lie on the host. So that charge isn't counted. Whether a charge more negative than −1 is stable isn't known, since that turns on an energy that this method can't give. The hybrid ran only on its structures, so a level beside a charge of −3 isn't settled here either.", "As the Fermi level rises through the gap, the defect's charge seems to go from +3 to +1, then 0, then −1, then −3. (+3/+1) lies 0.97 eV above the valence-band top and 2.94 eV below the conduction-band bottom. It takes more than one electron at once (negative U), and there the charge +2 lies 0.39 eV higher. (+1/0) lies 1.10 eV above the valence-band top and 2.82 eV below the conduction-band bottom. (0/−1) lies 1.19 eV above the valence-band top and 2.72 eV below the conduction-band bottom. (−1/−3) isn't settled, and came out 3.44 eV above the valence-band top and 0.47 eV below the conduction-band bottom. It takes more than one electron at once (negative U), and there the charge −2 lies 0.34 eV higher.", "Counting from the valence-band top, the study from r²SCAN's energies, in the same gap, has (+3/+1) at 0.86 eV; (+1/0) at 1.03 eV; (0/−1) at 1.24 eV; (−1/−3) at 3.40 eV. Not all of that study's levels are settled.", "At a charge of −1, it has 4 Pb at 2.24 to 2.30 Å, where O had 4 Pb at 2.24 to 2.42 Å. At a charge of 0, with one unpaired electron and 54% of the atoms' spin on one N, it has 4 Pb at 2.29 to 2.35 Å, where O had 4 Pb at 2.24 to 2.42 Å. At a charge of −3, it has 4 Pb at 2.23 to 2.31 Å, where O had 4 Pb at 2.24 to 2.42 Å, and 2 Pb atoms have moved 0.8 to 0.9 Å off their sites. At a charge of +1, it has 4 Pb at 2.13 to 2.40 Å, where O had 4 Pb at 2.24 to 2.42 Å. At a charge of +3, with two unpaired electrons and 64% of the atoms' spin on one N, it has 1 O at 1.29 Å, where O had 4 Pb at 2.24 to 2.42 Å (of which 4 Pb are now 2.61 to 4.18 Å away), and lies 1.7 Å off the site.", "At a charge of +3, HSE06 leaves a force of 0.8 eV/Å, net of any in the perfect cell, on an atom, so that state might gain up to some tenths of an eV by relaxing.", "The charge 0 is stable by only 0.04 eV, which is within this method's error, so it may not be stable at all. In such a compound of Pb, HSE06's gap may be too wide as well as too narrow, and the levels' depths err with it.", "The remaining notes are on the crystal's structure and ground state.", "The ground state's band edges weren't searched for again with spin–orbit coupling, so its gap with that may be too wide."], "on_the_method": {"known_error": "Only two deep acceptors' levels were checked, which were 0.06 and 0.13 eV deeper than measured."}}, "run_times": {"this_property": ["Our DFT code, r²SCAN single point (56 atoms, 12 k-points): 13 s on 16 vCPUs (Intel Xeon).", "Our DFT code, HSE06 single point with band energies (56 atoms, 9 k-points, bands at 1 k-point): 5.0 min on 32 vCPUs (Intel Xeon).", "Our DFT code, r²SCAN single point with band energies (56 atoms, 24 k-points, bands at 4 k-points): 12 s on 16 vCPUs (AMD EPYC).", "Our DFT code, r²SCAN DFPT Γ-point phonons, permittivity and Born charges with their ground state (56 atoms, 12 k-points, further k-points of its own for the field's response): 3.5 min on 16 vCPUs (AMD EPYC).", "pydefect, finite-size charge corrections, 46 runs: 2 to 4 s each on 4 vCPUs, summing to 1.7 min.", "Its runs, timed or not, include those on the perfect crystal, and the semilocal search for the defect's structures."]}}